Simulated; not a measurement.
{"formula": "LiEuPSe4", "space_group": "Ama2", "property": "band gap and magnetic moments under pressure", "method": {"name": "r²SCAN+rVV10, from cells of slightly less and more volume with the shape and atoms relaxed, at 0 K", "program": "dft", "known_error": "In our tests of r²SCAN on nine mostly stiff crystals without moments, the gap's dE/d ln V was on average 1.0 eV from the measured one and its dE/dP 7 meV per GPa, though a soft crystal's error per GPa can be many times that, and those tests say nothing of a magnet's slopes."}, "notes": ["The remaining notes are on the crystal's structure and ground state.", "A real form can lie above another if it is made at high pressure or temperature. DFT can also misrank two forms, as r²SCAN puts rutile above anatase, and hcp Co above bcc.", "r²SCAN can make the volume of a compound of divalent Eu 5% too small.", "r²SCAN puts europium's filled 4f states too high, so the real gap may be much wider than r²SCAN's.", "r²SCAN+rVV10 can choose the wrong magnetic order, or give one to a crystal that really has none."], "caution": "Some of these results are doubtful; see the notes after them.", "values": {"gap_slope_with_pressure_meV_per_GPa": -18.6, "gap_slope_with_log_volume_eV": 0.54, "least_direct_gap_slope_with_log_volume_eV": 0.51, "log_moment_slope_with_log_volume": 0.02, "hydrostatic_bulk_modulus_GPa": 28.9}, "structure": {"cell": {"a": 9.756, "b": 9.84, "c": 7.331}, "sites": [["Li", "4a", 0, 0, 0], ["Eu", "4a", 0, 0, 0.4737], ["P", "4b", 0.25, 0.2097, 0.9842], ["Se", "4b", 0.25, 0.0231, 0.1605], ["Se", "4b", 0.25, 0.3909, 0.1619], ["Se", "8c", 0.0594, 0.209, 0.8175]], "relaxed_in": "r²SCAN+rVV10", "starting_structure": "a calculated one from the Materials Project"}, "ground_state": {"method": "r²SCAN+rVV10", "program": "dft", "energy_above_hull_meV_per_atom": 70, "band_gap_eV": 0.12, "magnetic_order": "antiferromagnetic"}, "notes_on_the_results": {"notes": ["With 1% less and more volume (steps of 0.01 in ln V), and the shape and atoms relaxed, in the same magnetic order, the pressure changes by +0.30 and −0.28 GPa, which is a bulk modulus of 28.9 GPa. Each 1% of volume changes a by 0.19%, b by 0.27% and c by 0.54%.", "The r²SCAN+rVV10 gap changes by −5 meV when squeezed and by +6 meV when stretched, so dE/d ln V is 0.54 eV and dE/dP is −18.6 meV per GPa.", "The least direct gap changes by −5 meV when squeezed and by +5 meV when stretched, so its dE/d ln V is 0.51 eV and its dE/dP is −17.7 meV per GPa.", "The integral of the spin density's size, which is 1.02 μB per atom, changes by −0.02% when squeezed and by +0.02% when stretched, so d ln m/d ln V is 0.02.", "A slope of under 1 eV in the volume is within the method's error, so even its sign is unsure.", "The remaining notes are on the crystal's structure and ground state.", "Another structure of this formula, one built by analogy with a form of LiEuPS₄, in space group I4_1/acd, lies 42 meV per atom below the crystal."]}, "run_times": {"this_property": ["r²SCAN+rVV10 relaxation in a fixed cell, 8 runs (28 atoms, 54 k-points, spin-polarised): from 49 s (1 step) to 2.1 min (5 steps) on 16 vCPUs (AMD EPYC), summing to 11 min.", "r²SCAN+rVV10 single point with band energies, 3 runs (28 atoms, 54 k-points, bands at 56 k-points, spin-polarised): 1.7 to 1.9 min each on 16 vCPUs (AMD EPYC), summing to 5.3 min.", "Together these used 4.4 vCPU-hours."]}}